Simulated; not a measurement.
{"formula": "PbGe4O9", "space_group": "P321", "property": "orbital make-up of the electronic states", "method": {"name": "r²SCAN, with Löwdin's projections of the states", "program": "our DFT code", "known_error": "In our tests on 61 crystals, our DFT code and VASP agreed within 0.05 eV on a centre and 1 point on a share nine times in ten, but another choice of orbitals often changes a share by 10 to 60% of itself, and typically moves a centre by 0.1 eV, or by 0.3 for an early metal's d and 0.7 for a metal's p."}, "notes": ["Our DFT code projects the states on free atoms' orbitals, made orthogonal by Löwdin's method, and our own script averages over energy, so counts and shares are approximate.", "A shell's centre is the mean energy of the middle 80% of its filled states, over all its element's atoms, and its marks are the means around their 10% and 90% points. Its count includes its share of the bonds, so a formally empty shell has one too.", "What a shell has below the lowest energy that is counted, as in the 2s bands of N, O and F, is left out, so its count can be short.", "Energies are from the valence-band top, and states are counted down to −12 eV, or −17 for Pb 6s and Ge 4s. A shell may have gaps between its marks, so its centre is a mean and needn't be a level. Weight in a distant band can pull a mark far out, and the centre too.", "The shares of the highest filled and the lowest empty state are means over any states that are degenerate with them. Those within 0.3 eV can differ, since a flatter band nearby can outweigh that state.", "The rest of the states lies in shells that aren't named, such as most elements' outer s, or in no orbital, as between the atoms.", "These states are calculated without spin–orbit coupling, which would split Pb 6p.", "The remaining notes are on the crystal's structure and ground state.", "The gap in r²SCAN is typically 20 to 30% too narrow, by our tests.", "With spin–orbit coupling a gap in r²SCAN is usually too narrow, so it needn't be nearer the real one than the gap without."], "caution": "The crystal's structure or ground state is in some doubt; see the notes after the results.", "values": {"filled_shells": {"Pb 6s": {"electrons_per_atom": 1.9, "centre_eV": -5.04, "lower_mark_eV": -6.7, "upper_mark_eV": -0.6}, "Pb 6p": {"electrons_per_atom": 0.7, "centre_eV": -2.57, "lower_mark_eV": -4.5, "upper_mark_eV": -1.0}, "Ge 4s": {"electrons_per_atom": 0.6, "centre_eV": -7.2, "lower_mark_eV": -8.5, "upper_mark_eV": -4.4}, "Ge 4p": {"electrons_per_atom": 1.0, "centre_eV": -4.03, "lower_mark_eV": -6.2, "upper_mark_eV": -2.1}, "O 2p": {"electrons_per_atom": 5.0, "centre_eV": -2.25, "lower_mark_eV": -6.0, "upper_mark_eV": -0.3}}, "shares_within_0.3_eV_of_the_valence_band_top_percent": {"O 2p": 94, "Pb 6s": 3, "Ge 4p": 1, "the rest": 2}, "shares_within_0.3_eV_of_the_conduction_band_bottom_percent": {"Pb 6p": 70, "O 2p": 10, "Ge 4s": 5, "Ge 4p": 4, "the rest": 11}, "shares_of_the_highest_filled_state_percent": {"O 2p": 91, "Pb 6s": 7, "Ge 4p": 1, "the rest": 2}, "shares_of_the_lowest_empty_state_percent": {"Pb 6p": 71, "O 2p": 8, "Ge 4p": 5, "Ge 4s": 4, "the rest": 12}}, "structure": {"cell": {"a": 11.427, "c": 4.765}, "sites": [["Pb", "3e", 0.3263, 0, 0], ["Ge", "1a", 0, 0, 0], ["Ge", "2d", "1/3", "2/3", 0.1113], ["Ge", "3f", 0.8196, 0, 0.5], ["Ge", "6g", 0.1493, 0.6587, 0.6021], ["O", "3f", 0.5124, 0, 0.5], ["O", "6g", 0.0608, 0.1537, 0.2374], ["O", "6g", 0.1084, 0.7837, 0.7065], ["O", "6g", 0.1803, 0.5793, 0.882], ["O", "6g", 0.2501, 0.5115, 0.333]], "relaxed_in": "r²SCAN", "starting_structure": "a measured one from the Crystallography Open Database"}, "ground_state": {"method": "r²SCAN", "program": "our DFT code", "energy_above_hull_meV_per_atom": 23, "magnetic_order": "none"}, "notes_on_the_results": {"notes": ["The remaining notes are on the crystal's structure and ground state.", "The ground state's band edges weren't searched for again with spin–orbit coupling, so its gap with that may be too wide."]}, "run_times": {"this_property": ["Our DFT code, r²SCAN single point with density of states (42 atoms, 54 k-points, 432-point k-mesh for the density of states): 2.4 min on 16 vCPUs (AMD EPYC)."]}}